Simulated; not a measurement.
{"formula": "KNaCeSe3", "space_group": "P2_1/m", "property": "spin–orbit splittings at the band edges", "method": {"name": "r²SCAN with spin–orbit coupling", "program": "dft", "known_error": "In our tests on 11 semiconductors with no atom heavier than tellurium, r²SCAN's split-off energies were typically 5% under the measured ones (in Carrier and Wei, arXiv:cond-mat/0403409), while its gaps are usually too narrow, and its spin splittings have had only one test against measurement (Sakano et al., arXiv:1205.3005)."}, "notes": ["The bands, and so the gap, were made self-consistent with spin–orbit coupling, with no atom moved.", "The crystal has an inversion, which with time reversal keeps every level twofold, so no band's spins are split.", "Coordinates of k are in the reciprocal axes of the conventional cell.", "The remaining notes are on the crystal's structure and ground state.", "r²SCAN leaves the 4f electron of trivalent Ce at the Fermi level, which can make an insulator a metal. A partly filled 4f shell has several states in r²SCAN, and a calculation can end in one that is up to 0.1 eV per atom above the lowest."], "caution": "The crystal's structure or ground state is in some doubt; see the notes after the results.", "structure": {"cell": {"a": 7.829, "b": 4.294, "c": 10.137, "beta": 92.43}, "sites": [["K", "2e", 0.0794, 0.25, 0.1648], ["Na", "2e", 0.7649, 0.25, 0.506], ["Ce", "2e", 0.4135, 0.25, 0.8134], ["Se", "2e", 0.1159, 0.25, 0.6665], ["Se", "2e", 0.4376, 0.25, 0.3268], ["Se", "2e", 0.7016, 0.25, 0.0132]], "relaxed_in": "r²SCAN+rVV10", "starting_structure": "a calculated one from the Alexandria database"}, "values": {"r²SCAN_gap_without_the_coupling_eV": 0.94, "r²SCAN_gap_with_the_coupling_eV": 0.77, "valence_top_at": "zone-boundary point k = (0.5, 0, −0.5)", "conduction_bottom_at": "near k = (0.25, 0.46, −0.5)", "valence_spin_splitting_meV": 0, "valence_spin_splitting_coefficient_α_eV_Å": 0, "conduction_spin_splitting_meV": 0, "conduction_spin_splitting_coefficient_α_eV_Å": 0}, "ground_state": {"method": "r²SCAN+rVV10", "program": "dft", "energy_above_hull_meV_per_atom": 45, "magnetic_order": "none"}, "notes_on_the_results": {"notes": ["Without the coupling, neither edge is a threefold level that lies clear of the other bands, so no split-off energy is given.", "The remaining notes are on the crystal's structure and ground state.", "At its size, the gap in r²SCAN+rVV10 is typically 20 to 40% too narrow, by our tests, and can be under half the real one.", "Its Ce comes out tetravalent, with no moment, which is doubtful in a compound without N, O, F or Cl: in our tests Ce was trivalent in all 30 such compounds that had a gap and a measured structure, though most of their formulas ask for that. So the real crystal, if it exists, may have moments on Ce, and then a narrower gap or none, whatever the method's usual error."]}, "run_times": {"this_property": ["r²SCAN single point, 2 runs (12 atoms): 16 s (30 k-points) and 38 s (120 k-points) on 4 vCPUs (Intel Xeon).", "r²SCAN single point with band energies, 2 runs (12 atoms, 72 k-points): 18 s (bands at 31 k-points) and 67 s (bands at 118 k-points) on 16 vCPUs (Intel Xeon).", "r²SCAN+SOC single point with band energies (12 atoms, 48 k-points, with a search for the band edges over many further k-points): 17 s on 16 vCPUs (Intel Xeon).", "Together these used 31 vCPU-minutes."]}}